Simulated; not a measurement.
{"formula": "LiTlMnBr4", "space_group": "I-4", "property": "Bader charges", "method": {"name": "r²SCAN+U+rVV10 (U = 1.7 eV on Mn), with Bader's analysis of the density", "program": "our DFT code", "known_error": "In our tests on over 100 crystals, our DFT code's and VASP's mean charges of an element differed by 0.01 e in the median, and by about 0.3 e at most, in perchlorates, where our DFT code's match a calculation with all the electrons."}, "notes": ["A Bader charge is not an oxidation state: in a salt it's usually smaller, and in an alloy it also counts how the atoms share the space.", "Our own script averages the atoms' charges, and gives any maximum of the density on a bond between two like atoms of a non-metal or metalloid to those atoms.", "The values leave out spin–orbit coupling.", "The remaining notes are on the crystal's structure and ground state.", "In our tests on five chlorides and bromides, the gap in r²SCAN with a U was up to 1.5 eV too narrow.", "With spin–orbit coupling a gap in r²SCAN+U+rVV10 is usually too narrow, so it needn't be nearer the real one than the gap without.", "r²SCAN+U+rVV10 can choose the wrong magnetic order, or give one to a crystal that really has none."], "structure": {"cell": {"a": 7.233, "c": 8.334}, "sites": [["Li", "2a", 0, 0, 0], ["Tl", "2b", 0, 0, 0.5], ["Mn", "2c", 0, 0.5, 0.25], ["Br", "8g", 0.1904, 0.2227, 0.1586]], "relaxed_in": "r²SCAN+U+rVV10 (U = 1.7 eV on Mn)", "starting_structure": "a calculated one from the Alexandria database"}, "values": {"mean_charges_e": {"Li": 0.89, "Tl": 0.7, "Mn": 1.32, "Br": -0.73}, "mean_basin_volumes_Å3": {"Li": 3.8, "Tl": 31.1, "Mn": 16.2, "Br": 40.0}}, "ground_state": {"method": "r²SCAN+U+rVV10", "program": "our DFT code", "energy_above_hull_meV_per_atom": 89, "magnetic_order": "antiferromagnetic"}, "notes_on_the_results": {"notes": ["The basins leave out 3% of the cell, where the density is under 0.001 electrons per bohr³."]}, "run_times": {"this_property": ["Our DFT code, r²SCAN+U+rVV10 single point with Bader charges (14 atoms, 96 k-points, spin-polarised): 30 s on 16 vCPUs (Intel Xeon)."]}}